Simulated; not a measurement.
{"formula": "BaMnFeF7", "space_group": "Cc", "property": "effective masses", "method": {"name": "r²SCAN+U without spin–orbit coupling or phonons, as the bare bands' conductivity masses, averaged over each edge's carriers at 300 K", "program": "The DFT code and BoltzTraP2 26.3.1"}, "notes": ["A carrier's mass is the harmonic mean over directions.", "The distance to the next band is the least at one k-point, among the states within 0.1 eV of the edge.", "The moments are held in their order, which a real crystal may have lost at 300 K. Another order, even of nearly the same energy, can halve or double a heavy mass.", "Values are capped at 50 mₑ. A heavier mass is only rough, and the interpolation's noise can make it far too light.", "These masses can depend strongly on the U, and with the same U two codes differed by a quarter in one of our tests. Real carriers in such a crystal may hop as small polarons, which are left out.", "The remaining notes are on the crystal's structure and ground state.", "In our tests on five chlorides and bromides, the gap in r²SCAN with a U was up to 1.5 eV too narrow. We have tested no fluoride, whose gap may be several eV too narrow.", "r²SCAN+U can choose the wrong magnetic order, or give one to a crystal that really has none."], "caution": "Some of these results are doubtful; see the notes after them.", "values": {"electron_mass_mₑ": "over 50", "electron_masses_by_direction_mₑ": {"at 4° from c": "over 50", "at 4° from the normal to the bc plane": "over 50", "along b": "over 50"}, "electron_density_of_states_mass_mₑ": 33, "effective_density_of_conduction_states_at_300_K_per_cm3": 4.8e+21, "distance_to_the_next_conduction_band_of_its_spin_eV": 0.0, "hole_mass_mₑ": "over 50", "hole_masses_by_direction_mₑ": {"along c": "over 50", "normal to the bc plane": "over 50", "along b": "over 50"}, "hole_density_of_states_mass_mₑ": 24, "effective_density_of_valence_states_at_300_K_per_cm3": 3e+21, "distance_to_the_next_valence_band_of_its_spin_eV": 0.0}, "structure": {"cell": {"a": 11.022, "b": 10.254, "c": 5.505, "beta": 119.86}, "sites": [["Ba", "4a", 0, 0.1819, 0], ["Mn", "4a", 0.1917, 0.4156, 0.6658], ["Fe", "4a", 0.3051, 0.1136, 0.8527], ["F", "4a", -0.0081, 0.3119, 0.5332], ["F", "4a", 0.0955, 0.4238, 0.2209], ["F", "4a", 0.1208, 0.0496, 0.7154], ["F", "4a", 0.249, 0.2673, 0.988], ["F", "4a", 0.2576, 0.2183, 0.5279], ["F", "4a", 0.3492, 0.4913, 0.6033], ["F", "4a", 0.3559, 0.0389, 0.2194]], "relaxed_in": "r²SCAN+U (U = 1.7 eV on Mn and 2.5 eV on Fe)", "starting_structure": "a calculated one from the Open Quantum Materials Database"}, "ground_state": {"method": "r²SCAN+U", "program": "dft", "energy_above_hull_meV_per_atom": 14, "magnetic_order": "antiferromagnetic"}, "notes_on_the_results": {"notes": ["Electrons: 290 mₑ at 4° from c, 520 at 4° from the normal to the bc plane and 8600 along b, with a harmonic mean of 550. Their density-of-states mass, with all bands and valleys, is 33.1 mₑ. At the edge's own wavevector, the next band of its spin lies 0.01 eV higher. Among the states within 0.1 eV of the edge, that vertical distance falls to zero.", "Holes: 67 mₑ along c, 230 normal to the bc plane and 370 along b, with a harmonic mean of 140. Their density-of-states mass, with all bands and valleys, is 24.3 mₑ. At the edge's own wavevector, the next band of its spin lies 0.02 eV lower. Among the states within 0.1 eV of the edge, that vertical distance falls to zero.", "The magnetic cell is twice as large as the crystal's primitive cell. That folds the bands, so the next band can be the same one, brought from another wavevector.", "The remaining notes are on the crystal's structure and ground state.", "The crystal's relaxation moved far from the starting structure.", "The crystal lies 14 meV per atom above another structure of this formula, a measured one (COD 1000498) in space group P2_1/c."], "on_the_method": {"known_error": "We have no test on magnets or on bands as narrow as its electrons' and holes', whose masses depend strongly on the functional and the U, and whose real carriers often hop as small polarons."}}, "run_times": {"this_property": ["r²SCAN+U single point with band energies, 6 runs (40 atoms, 72 k-points, spin-polarised): from 1.9 min (bands at 24 k-points) to 12 min (bands at 160 k-points) on 16 vCPUs (Intel Xeon), summing to 39 min.", "BoltzTraP2, band interpolation and Boltzmann transport (40 atoms, 20 bands, 38 irreducible k-points): 4 s on 4 vCPUs (AMD EPYC).", "Together these used 10 vCPU-hours."]}}